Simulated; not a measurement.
{"formula": "Sc4FeIn", "space_group": "C2/c", "property": "relaxed structure and formation energy", "method": {"name": "r²SCAN", "program": "dft", "known_error": "On magnetic metals in our tests, it missed measured formation enthalpies by 0.08 eV per atom and volumes by 2% on average. Its competing phases and elements may have used any of our builds. Put on one zero, their energies agreed within 0.13 meV per atom in nine of ten, but about one magnetic run in fifty ended in another state."}, "notes": ["A learned potential took the relaxation's first steps, and DFT finished it. No distortion of lower symmetry was looked for, except any that an order of spins or orbitals brings, so the crystal may be unstable against one.", "The hull is built from a list of measured and predicted phases of these elements, in the same method. Most of those were relaxed by a learned potential and then loosely by DFT, which in a few left the potential's cell as it was.", "In our tests the cohesive energies of 22 transition metals missed by 0.4 eV per atom on average, and a compound carries its elements' errors in proportion.", "The states at the Fermi level are averaged over about 0.1 eV.", "A label such as Sc1 counts that element's sites, in the structure's order.", "The formation energy is relative to hcp Sc (ferromagnetic in r²SCAN, unlike the real metal; the moments lower that metal by about 40 meV per Sc atom), ferromagnetic bcc Fe and tetragonal In.", "Our list of phases has no other structure of this formula, so none was compared.", "r²SCAN puts the magnetic metals Cr, Fe and Co too low in energy beside many of their compounds, so one that has been made can seem unstable, most of all where that element is among its competing phases. In our tests, the formation energies of CoSb, Co₂P, Zr₂Co, HfCo₂, FeGe, FeSi and Cr₃Si lay about 0.1 to 0.2 eV per atom above measured ones, but those of Pt's alloys with Cr or Fe (CrPt₃, FePt, FePt₃ and Fe₃Pt) lay about as far below.", "r²SCAN can give a metal moments that are too large, or that the real one lacks, and can choose the wrong order."], "caution": "Some of these results are doubtful; see the notes after them.", "values": {"formation_energy_eV_per_atom": -0.196, "energy_above_hull_meV_per_atom": 100, "cohesive_energy_eV_per_atom": 4.06, "band_gap_eV": 0.0, "states_at_fermi_level_per_eV_per_atom": 0.86, "unenhanced_sommerfeld_coefficient_mJ_per_K2_per_mol_of_atoms": 2.03, "density_g_per_cm3": 4.35, "volume_Å3_per_atom": 22.29, "magnetic_order": "ferrimagnetic", "kind_of_order_is_decided_in_this_method": false, "net_moment_μB_per_formula_unit": 0.99, "dimensions_of_bonding": 3, "is_polar": false, "nearest_neighbours_Å": {"Sc–Fe": 2.63, "Sc–In": 3.01}, "neighbours": {"Sc1": "2 Fe at 2.63 and 2.67 Å (62° apart), 2 In at 3.01 and 3.09 Å and 8 Sc at 3.21 to 3.60 Å", "Sc2": "2 Fe at 2.73 and 2.75 Å (60° apart), 3 In (1 at 3.07, 1 at 3.29 and 1 at 3.33 Å) and 8 Sc at 3.24 to 3.60 Å", "Fe": "8 Sc at 2.63 to 2.75 Å and 2 Fe at 2.75 Å", "In": "10 Sc at 3.01 to 3.33 Å"}, "lowest_mixture_of_other_formulas": [{"formula": "Sc3In", "space_group": "P6_3/mmc", "share_of_atoms": 0.667, "formation_energy_eV_per_atom": -0.382, "structure_is_from": "the Materials Project"}, {"formula": "ScFe2", "space_group": "Fd-3m", "share_of_atoms": 0.25, "formation_energy_eV_per_atom": -0.164, "structure_is_from": "the Materials Project"}, {"formula": "Sc", "share_of_atoms": 0.083}], "energy_above_that_mixture_meV_per_atom": 100}, "structure": {"cell": {"a": 8.257, "b": 12.486, "c": 5.497, "beta": 109.25}, "sites": [["Sc", "8f", 0.1088, 0.1683, 0.0564], ["Sc", "8f", 0.2206, 0.4252, 0.3632], ["Fe", "4e", 0, 0.0009, 0.25], ["In", "4e", 0, 0.6291, 0.25]], "relaxed_in": "r²SCAN", "before_relaxation": {"source": "a calculated one from the Alexandria database", "space_group": "C2/c", "cell": {"a": 8.228, "b": 12.148, "c": 5.578, "beta": 107.35}, "sites": [["Sc", "8f", 0.1077, 0.1614, 0.0501], ["Sc", "8f", 0.2271, 0.4236, 0.3784], ["Fe", "4e", 0, 0.0012, 0.25], ["In", "4e", 0, 0.629, 0.25]]}}, "notes_on_the_results": {"notes": ["In a separate calculation of its elastic constants at 0 K, a strain lowered the structure's energy, so it came out mechanically unstable. These values are for it undistorted.", "The magnetic order is undecided, since the lowest states are too close to rank with confidence."]}, "run_times": {"relaxation_and_ground_state": ["The learned potential PET-OMat, first guess at the structure, which DFT may not use (12 atoms): 11 s on 4 vCPUs (AMD EPYC).", "r²SCAN single point (12 atoms, 36 k-points, spin-polarised): 25 s on 4 vCPUs (AMD EPYC).", "r²SCAN single point, 19 runs: from 10 s (12 atoms, 200 k-points, light settings) to 75 s (24 atoms, 100 k-points, spin-polarised, light settings) on 16 vCPUs (AMD EPYC), summing to 13 min.", "r²SCAN relaxation, 3 runs: from 27 s (12 atoms, 150 k-points, 7 steps) to 68 s (24 atoms, 90 k-points, spin-polarised, 6 steps) on 16 vCPUs (AMD EPYC), summing to 2.7 min.", "r²SCAN single point, 4 runs (12 atoms, spin-polarised, light settings): from 36 s (150 k-points) to 2.5 min (200 k-points) on 16 vCPUs (AMD EPYC), summing to 4.4 min.", "r²SCAN single point with band energies (12 atoms, 320 k-points, bands at 286 k-points, spin-polarised): 50 s on 16 vCPUs (AMD EPYC).", "Together these used 5.7 vCPU-hours."]}}